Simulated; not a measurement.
{"formula": "Zr4NbGa3", "space_group": "I4/mcm", "property": "Bader charges", "method": {"name": "r²SCAN, with Bader's analysis of the density", "program": "our DFT code", "known_error": "In our tests on over 100 crystals, our DFT code's and VASP's mean charges of an element differed by 0.01 e in the median, and by about 0.3 e at most, in perchlorates, where our DFT code's match a calculation with all the electrons."}, "notes": ["Sites are numbered by element in the order of the structure's list, and are given only where an element's atoms differ by 0.05 e or more.", "A Bader charge is not an oxidation state: in a salt it's usually smaller, and in an alloy it also counts how the atoms share the space.", "Our own script averages the atoms' charges, and gives any maximum of the density on a bond between two like atoms of a non-metal or metalloid to those atoms.", "Electrons between the atoms, as in an electride, count as an atom's unless the density has a maximum there."], "caution": "The crystal's structure or ground state is in some doubt; see the notes after the results.", "structure": {"cell": {"a": 10.781, "c": 5.317}, "sites": [["Zr", "16k", 0.0811, 0.2212, 0], ["Nb", "4b", 0, 0.5, 0.25], ["Ga", "4a", 0, 0, 0.25], ["Ga", "8h", 0.1581, 0.6581, 0]], "relaxed_in": "r²SCAN", "starting_structure": "a calculated one from the Materials Project"}, "values": {"mean_charges_e": {"Zr": 1.1, "Nb": 0.24, "Ga": -1.54}, "charges_of_unlike_sites_e": {"Ga1": -1.5, "Ga2": -1.56}, "mean_basin_volumes_Å3": {"Zr": 16.9, "Nb": 18.8, "Ga": 22.6}}, "ground_state": {"method": "r²SCAN", "program": "our DFT code", "energy_above_hull_meV_per_atom": 1, "magnetic_order": "antiferromagnetic", "kind_of_order_is_decided_in_this_method": false}, "notes_on_the_results": {"notes": ["The remaining notes are on the crystal's structure and ground state.", "The magnetic order is undecided, since the lowest states are too close to rank with confidence. DFT often gives a metal weak moments that the real one lacks, so this one's may not be real."]}, "run_times": {"this_property": ["Our DFT code, r²SCAN single point with Bader charges (32 atoms, 160 k-points, spin-polarised): 84 s on 16 vCPUs (AMD EPYC)."]}}